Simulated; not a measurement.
{"formula": "LaPdSn3", "space_group": "I4mm", "property": "optical response and colour of a metal", "method": {"name": "r²SCAN", "program": "dft", "known_error": "In our tests on 21 metals, its reflectance near 633 nm missed the measured one by 4 percentage points in the median, but by 19 to 28 in copper, TiN and AuAl₂, and in an earlier test by 38 in VN."}, "notes": ["The spectrum is that of independent particles, without local fields or spin–orbit coupling. The free electrons' damping isn't calculated, but taken as 0.1 eV. The transitions between bands are smeared by 0.1 eV, and their lifetimes, which would smooth peaks and dips, are left out.", "A reflectance is a flat surface's at normal incidence, and the colour is that of its mirror reflection in daylight. They and ε are means over polarisations. The film is free-standing and has that mean ε, and the sunlight is AM1.5G. The sphere is far smaller than the wavelength, and a value for a range is a mean over photon energy.", "r²SCAN misplaces the f levels of La, so the transitions from or to them are unreliable.", "The lowest plasmon is taken as the first energy at which ε₁ rises through zero with an ε₂ under 2, or under 5 if that zero is sharp. The strongest peak of energy loss can lie far higher. Over 8 eV ε₁ often grazes zero, so the plasmon can be many eV wide, and another zero could have counted. Its energy hasn't been tested against measurement."], "structure": {"cell": {"a": 4.884, "c": 10.788}, "sites": [["La", "2a", 0, 0, 0], ["Pd", "2a", 0, 0, 0.332], ["Sn", "2a", 0, 0, 0.5714], ["Sn", "4b", 0, 0.5, 0.2372]], "relaxed_in": "r²SCAN", "starting_structure": "a calculated one from the Open Quantum Materials Database"}, "values": {"unscreened_plasma_energy_of_free_electrons_eV": 4.14, "least_unscreened_plasma_energy_over_polarisations_eV": 2.43, "polarisation_of_plasmon_and_onset": "across c", "lowest_plasmon_eV": 12.6, "interband_onset_eV": null, "reflectance_percent": {"450 nm": 59, "550 nm": 59, "633 nm": 60, "650 nm": 60}, "permittivity_at_633_nm": {"ε1": -3.4, "ε2": 26}, "interband_ε2": {"0.5 eV": 57, "0.75 eV": 40, "1 eV": 35, "1.25 eV": 38, "1.5 eV": 34, "2 eV": 25, "3 eV": 16, "5 eV": 7.5}, "plasmonic_quality_−ε1/ε2_at_633_nm": 0.13, "colour_CIELAB": {"L*": 81, "a*": 0, "b*": 0, "C*": 0}, "sunlight_absorbed_by_an_opaque_piece_percent": 38, "daylight_through_a_10_nm_film_percent": 18, "width_of_hyperbolic_range_eV": 0.0, "absorption_of_a_small_sphere_in_water_um2_per_um3": {"400 to 700 nm": 13, "700 to 1350 nm": 4.0}, "mean_interband_ε2_from_800_to_2500_nm": 39}, "ground_state": {"method": "r²SCAN", "program": "dft", "energy_above_hull_meV_per_atom": 52, "magnetic_order": "none"}, "notes_on_the_results": {"notes": ["The free electrons' plasma energy is 4.14 eV (4.8 across c and 2.4 along c). The plasmon is given for light polarised across c, where the crystal conducts best. That polarisation's ε₁ first rises through zero at 1.06 eV, but with an ε₂ of 38 that is too damped to count as a plasmon. The lowest zero that is sharp, or has little loss, is the plasmon at 12.60 eV.", "Up to 8 eV, the mean ε₂ of the transitions between bands has a local peak of 56 at 0.5 eV. For light polarised across c, the ε₂ of the transitions between bands is already over 1 at 0.3 eV, the lowest energy that is looked at, so no onset is given. A clear window, in which it stays under 1 just above the plasmon, is looked for only where the plasmon lies under 5 eV.", "At 633 nm, by axis, ε is −5.5 + 27i across c and 0.83 + 23i along c. Depending on the polarisation, it reflects 62% across c and 56% along c, a contrast of 6 points.", "The absorption of a small sphere of it in water has no strong, clear peak between 0.5 and 5 eV, but rises to 70 μm² per μm³ by 5 eV. The sphere's plasmon needs ε₁ near −3.5 and a small ε₂.", "From 1.31 eV to 2.44 eV, ε₁ is negative for one polarisation and positive for another, and that is the widest of several such stretches. But to count as hyperbolic it has to be larger in size than ε₂ in both, and no such range is 0.05 eV wide. Within that stretch it comes nearest at 1.43 eV, where ε is −5.4 + 38i across c and 5.9 + 38i along c.", "The remaining notes are on the crystal's structure and ground state.", "Another structure of this formula, one from OQMD in space group Cmmm, lies 52 meV per atom below the crystal."]}, "run_times": {"this_property": ["r²SCAN single point with independent-particle optics (5 atoms, 512 k-points, 91 bands, k·p interpolation between the k-points): 89 s on 4 vCPUs (Intel Xeon)."]}}